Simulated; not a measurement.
{"formula": "Fe3CoRh12", "space_group": "P4/mmm", "property": "Bader charges", "method": {"name": "r²SCAN, with Bader's analysis of the density", "program": "our DFT code", "known_error": "In our tests on over 100 crystals, our DFT code's and VASP's mean charges of an element differed by 0.01 e in the median, and by about 0.3 e at most, in perchlorates, where our DFT code's match a calculation with all the electrons."}, "notes": ["Sites are numbered by element in the order of the structure's list, and are given only where an element's atoms differ by 0.05 e or more.", "A Bader charge is not an oxidation state: in a salt it's usually smaller, and in an alloy it also counts how the atoms share the space.", "Our own script averages the atoms' charges, and gives any maximum of the density on a bond between two like atoms of a non-metal or metalloid to those atoms.", "Electrons between the atoms, as in an electride, count as an atom's unless the density has a maximum there.", "The remaining notes are on the crystal's structure and ground state.", "r²SCAN puts the magnetic metals Cr, Fe and Co too low in energy beside many of their compounds, so one that has been made can seem unstable, most of all where that element is among its competing phases.", "r²SCAN can give a metal moments that are too large, or that the real one lacks, and can choose the wrong order."], "caution": "The crystal's structure or ground state is in some doubt; see the notes after the results.", "values": {"mean_charges_e": {"Fe": 0.79, "Co": 0.52, "Rh": -0.24}, "charges_of_unlike_sites_e": {"Rh1": -0.26, "Rh2": -0.17, "Rh3": -0.26, "Rh4": -0.26, "Rh5": -0.22}, "mean_basin_volumes_Å3": {"Fe": 9.9, "Co": 10.1, "Rh": 14.6}}, "structure": {"cell": {"a": 3.774, "c": 15.071}, "sites": [["Fe", "1a", 0, 0, 0], ["Fe", "2g", 0, 0, 0.2501], ["Co", "1b", 0, 0, 0.5], ["Rh", "1c", 0.5, 0.5, 0], ["Rh", "1d", 0.5, 0.5, 0.5], ["Rh", "2h", 0.5, 0.5, 0.25], ["Rh", "4i", 0, 0.5, 0.1252], ["Rh", "4i", 0, 0.5, 0.3764]], "relaxed_in": "r²SCAN", "starting_structure": "a calculated one from the Alexandria database"}, "ground_state": {"method": "r²SCAN", "program": "our DFT code", "energy_above_hull_meV_per_atom": 24, "magnetic_order": "ferrimagnetic", "kind_of_order_is_decided_in_this_method": false}, "notes_on_the_results": {"notes": ["The remaining notes are on the crystal's structure and ground state.", "The magnetic order is undecided, since the lowest states are too close to rank with confidence."]}, "run_times": {"this_property": ["Our DFT code, r²SCAN single point with Bader charges (16 atoms, 972 k-points, spin-polarised): 2.4 min on 16 vCPUs (Intel Xeon)."]}}